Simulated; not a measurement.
{"formula": "Ba3MgTc2O9", "space_group": "P-3m1", "property": "electric field gradients and quadrupole couplings", "method": {"name": "r²SCAN", "program": "dft", "known_error": "In our tests on 74 crystals, none a known magnet or with a U, 83 quadrupole couplings lay typically 10% from the measured ones, but small ones can be far off, and in four salts with nearly degenerate d orbitals Fe's Mössbauer splittings were mostly 1.6 to 3 times too large."}, "notes": ["The gradients are for atoms at rest. Vzz is the tensor's principal value of largest size. A coupling is the size of eQVzz/h, for the isotope's tabulated quadrupole moment Q (Stone, IAEA, INDC(NDS)-0833, 2021). A site's number counts its element's sites in the structure's order.", "The remaining notes are on the crystal's structure and ground state.", "r²SCAN can choose the wrong magnetic order, or give one to a crystal that really has none."], "caution": "Some of these results are doubtful; see the notes after them.", "values": {"sites": {"Ba1": {"Vzz_1e21_V_per_m2": 2.67, "asymmetry": 0.95, "isotope": "137Ba", "quadrupole_coupling_size_MHz": 15.3, "highest_NQR_line_MHz": 8.7}, "Ba2": {"Vzz_1e21_V_per_m2": -3.08, "asymmetry": 0.46, "isotope": "137Ba", "quadrupole_coupling_size_MHz": 17.6, "highest_NQR_line_MHz": 9.09}, "Mg": {"Vzz_1e21_V_per_m2": -0.17, "asymmetry": 0.38, "Vzz_axis": "at 23° to its shortest bond (to O)", "isotope": "25Mg", "quadrupole_coupling_size_MHz": 0.819, "highest_NQR_line_MHz": 0.239}, "Tc": {"Vzz_1e21_V_per_m2": 4.63, "asymmetry": 0.12, "isotope": "99Tc", "quadrupole_coupling_size_MHz": 14.5, "highest_NQR_line_MHz": 2.41}, "O1": {"Vzz_1e21_V_per_m2": 6.7, "asymmetry": 0.41, "isotope": "17O", "quadrupole_coupling_size_MHz": 4.15, "highest_NQR_line_MHz": 1.21}, "O2": {"Vzz_1e21_V_per_m2": 5.73, "asymmetry": 0.56, "isotope": "17O", "quadrupole_coupling_size_MHz": 3.55, "highest_NQR_line_MHz": 1.01}}}, "structure": {"cell": {"a": 5.701, "c": 6.994}, "sites": [["Ba", "1a", 0, 0, 0], ["Ba", "2d", "1/3", "2/3", 0.3379], ["Mg", "1b", 0, 0, 0.5], ["Tc", "2d", "1/3", "2/3", 0.8312], ["O", "3e", 0.5, 0, 0], ["O", "6i", 0.1732, 0.8268, 0.6762]], "relaxed_in": "r²SCAN", "starting_structure": "a calculated one from the Alexandria database"}, "ground_state": {"method": "r²SCAN", "program": "dft", "energy_above_hull_meV_per_atom": 0, "magnetic_order": "antiferromagnetic", "kind_of_order_is_decided_in_this_method": false}, "notes_on_the_results": {"notes": ["The gradients are those of the magnetic state, whose order, uneven filling of the orbitals or slight distortion can give a site a gradient or an asymmetry that the structure's symmetry forbids. Where it makes a site's atoms differ, the largest is given. Vzz runs from +3.27 to +6.70 at O1 and from +3.72 to +5.73 at O2. An NQR line leaves out the hyperfine field of that order, which would split it.", "Where the asymmetry is near 1, Vzz's sign and axis say little.", "The remaining notes are on the crystal's structure and ground state.", "The magnetic order is in doubt, since the runs that ranked the orders may have filled the orbitals differently.", "In its magnetic order, a distortion strains the crystal by up to 1.6% and shifts atoms by up to 0.02 Å, which is averaged out in the structure that is given.", "Without a U, the gap in r²SCAN of a compound with moments on an open d shell can be several times too narrow."]}, "run_times": {"this_property": ["r²SCAN single point with electric field gradients, 2 runs (30 atoms, spin-polarised): 42 s (135 k-points) and 1.8 min (270 k-points) on 16 vCPUs."]}}